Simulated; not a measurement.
{"formula": "SrMgGe", "space_group": "Pnma", "property": "spin–orbit splittings at the band edges", "method": {"name": "r²SCAN with spin–orbit coupling", "program": "dft", "known_error": "In our tests on 11 semiconductors with no atom heavier than tellurium, r²SCAN's split-off energies were typically 5% under the measured ones (in Carrier and Wei, arXiv:cond-mat/0403409), while its gaps are usually too narrow, and its spin splittings have had only one test against measurement (Sakano et al., arXiv:1205.3005)."}, "notes": ["The bands, and so the gap, were made self-consistent with spin–orbit coupling, with no atom moved.", "The crystal has an inversion, which with time reversal keeps every level twofold, so no band's spins are split.", "The remaining notes are on the crystal's structure and ground state.", "A real form can lie above another if it is made at high pressure or temperature. DFT can also misrank two forms, as r²SCAN puts rutile above anatase, and hcp Co above bcc."], "caution": "Some of these results are doubtful; see the notes after them.", "structure": {"cell": {"a": 7.844, "b": 4.603, "c": 8.565}, "sites": [["Sr", "4c", 0.0151, 0.25, 0.1834], ["Mg", "4c", 0.1413, 0.25, 0.5629], ["Ge", "4c", 0.2804, 0.25, 0.8913]], "relaxed_in": "r²SCAN", "starting_structure": "a calculated one from the Materials Project"}, "values": {"r²SCAN_gap_without_the_coupling_eV": 0.32, "r²SCAN_gap_with_the_coupling_eV": 0.27, "valence_top_at": "Γ", "conduction_bottom_at": "Γ", "valence_spin_splitting_meV": 0, "valence_spin_splitting_coefficient_α_eV_Å": 0, "conduction_spin_splitting_meV": 0, "conduction_spin_splitting_coefficient_α_eV_Å": 0}, "ground_state": {"method": "r²SCAN", "program": "dft", "energy_above_hull_meV_per_atom": 11, "magnetic_order": "none"}, "notes_on_the_results": {"notes": ["In so narrow a gap the coupling may have inverted the bands, which this calculation doesn't check.", "Without the coupling, neither edge is a threefold level that lies clear of the other bands, so no split-off energy is given.", "The remaining notes are on the crystal's structure and ground state.", "The crystal lies 11 meV per atom above another structure of this formula, one built by analogy with a form of BaMgGe, in space group P4/nmm.", "In r²SCAN, a gap as narrow as this crystal's is often half the real one, or less."]}, "run_times": {"this_property": ["r²SCAN+SOC single point with band energies (12 atoms, 54 k-points, with a search for the band edges): 7.1 min on 16 vCPUs (Intel Xeon)."]}}